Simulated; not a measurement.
{"formula": "Rb3ReH8", "space_group": "I-42m", "property": "effective masses", "method": {"name": "r²SCAN without spin–orbit coupling or phonons, as the bare bands' conductivity masses, averaged over each edge's carriers at 300 K", "program": "The DFT code and BoltzTraP2 26.3.1", "known_error": "We have no test on bands as narrow as its holes', whose masses depend strongly on the functional, and whose real carriers often hop as small polarons, while in our tests the electrons' masses of 12 semiconductors were 8% off HSE06's."}, "notes": ["A carrier's mass is the harmonic mean over directions.", "The distance to the next band is the least at one k-point, among the states within 0.1 eV of the edge.", "The remaining notes are on the crystal's structure and ground state.", "The gap in r²SCAN is typically 20 to 30% too narrow, by our tests."], "values": {"electron_mass_mₑ": 1.0, "electron_masses_by_direction_mₑ": {"in the ab plane": 1.0, "along c": 0.94}, "electron_density_of_states_mass_mₑ": 0.95, "effective_density_of_conduction_states_at_300_K_per_cm3": 2.3e+19, "conduction_bottom_at": "Γ", "distance_to_the_next_conduction_band_eV": 0.52, "hole_mass_mₑ": 13, "hole_masses_by_direction_mₑ": {"in the ab plane": 14, "along c": 13}, "hole_density_of_states_mass_mₑ": 20, "effective_density_of_valence_states_at_300_K_per_cm3": 2.3e+21, "valence_top_at": "Γ", "distance_to_the_next_valence_band_eV": 2.68}, "structure": {"cell": {"a": 6.55, "c": 8.279}, "sites": [["Rb", "2a", 0, 0, 0], ["Rb", "4d", 0, 0.5, 0.25], ["Re", "2b", 0, 0, 0.5], ["H", "8i", 0.1048, 0.1048, 0.3316], ["H", "8i", 0.1819, 0.1819, 0.5527]], "relaxed_in": "r²SCAN", "starting_structure": "a calculated one from the Alexandria database"}, "ground_state": {"method": "r²SCAN", "program": "dft", "energy_above_hull_meV_per_atom": 0, "magnetic_order": "none"}, "run_times": {"this_property": ["r²SCAN single point with band energies, 3 runs (12 atoms, 75 k-points): from 9 s (bands at 25 k-points) to 25 s (bands at 87 k-points) on 4 vCPUs, summing to 53 s.", "r²SCAN single point with band energies, 3 runs (12 atoms, 75 k-points): from 10 s to 13 s (both of those: bands at 320 k-points) on 16 vCPUs, summing to 34 s.", "BoltzTraP2, band interpolation and Boltzmann transport (12 atoms, 3 bands, 351 irreducible k-points): 12 s on 4 vCPUs (Intel Xeon).", "Together these used 13 vCPU-minutes."]}}